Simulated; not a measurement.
{"formula": "AmMgH4", "space_group": "Cmc2_1", "property": "plasma frequency and Fermi velocity", "method": {"name": "r²SCAN", "program": "The DFT code and BoltzTraP2 26.3.1", "known_error": "In our tests on 28 metals, its plasma frequencies missed the measured ones by 13% in the median and were mostly too high, most of all in the magnets Fe and FeSn, at 1.7 and 2.6 times the measured."}, "notes": ["BoltzTraP2 interpolated the bands from 678 irreducible k-points. The sums over the Fermi surface are at 300 K, without spin–orbit coupling. The plasma frequency is Drude's, unscreened. All electrons are taken to have one mean free path λ, which isn't calculated. Correlations that make electrons heavier are left out.", "In reality an actinide's 5f bands are much changed by spin–orbit coupling and by correlation, which are left out, so these figures are only a rough guide wherever those bands reach the Fermi level.", "These are the figures of the magnetic order that is given, and can change much with that order.", "The remaining notes are on the crystal's structure and ground state.", "Nearly all the compounds of Am from which the hull is built are copies of like elements' compounds, so a missing competing phase is likelier than usual.", "A partly filled 5f shell has several states in r²SCAN, and a calculation can end in one that is up to 0.1 eV per atom above the lowest, with another gap and another ranking of the magnetic orders. In our tests, r²SCAN's volumes for metals with moments on americium ran from 4 to 15% too large. In our tests against measurement, r²SCAN bound trivalent americium too weakly, by about 0.8 eV for each Am atom, and tetravalent by 0.4. So it can make americium divalent where it really isn't.", "The ground state's moments on americium are the spins alone, without the orbital moments that spin–orbit coupling brings. In trivalent americium, the usual kind, the orbital moment cancels the spin, so americium may really have no moment.", "DFT can miss strong correlation in the 5f bands of americium, so the real states at the Fermi level may be quite different.", "r²SCAN can give a metal moments that are too large, or that the real one lacks, and can choose the wrong order."], "caution": "Some of these results are doubtful; see the notes after them.", "structure": {"cell": {"a": 3.78, "b": 12.804, "c": 5.604}, "sites": [["Am", "4a", 0, 0.1518, 0], ["Mg", "4a", 0, 0.4184, 0.0538], ["H", "4a", 0, 0.0549, 0.6211], ["H", "4a", 0, 0.2965, 0.2528], ["H", "4a", 0, 0.3314, 0.7782], ["H", "4a", 0, 0.4501, 0.4143]], "relaxed_in": "r²SCAN", "starting_structure": "a guess, made by putting other elements into another crystal's structure, with its cell estimated from like compounds, by learned potentials and a fit to DFT's volumes"}, "values": {"plasma_frequency_eV": 0.75, "rms_fermi_velocity_1e5_m_per_s": 1.86, "resistivity_times_mean_free_path_1e-16_ohm_m2": 175, "lowest_plasma_frequency_eV": 0.53, "highest_plasma_frequency_eV": 0.93, "resistivity_times_mean_free_path_along_best_axis_1e-16_ohm_m2": 122, "resistivity_times_mean_free_path_along_worst_axis_1e-16_ohm_m2": 322, "spin_polarisation_of_current_percent": 100}, "ground_state": {"method": "r²SCAN", "program": "dft", "energy_above_hull_meV_per_atom": 4, "magnetic_order": "ferromagnetic"}, "notes_on_the_results": {"notes": ["The plasma frequency is 0.93 eV along a, 0.75 along c and 0.53 along b, with a root mean square of 0.75.", "The resistivity times λ is 122 × 10⁻¹⁶ Ω m² along a, 170 along c and 322 along b, with a harmonic mean of 175.", "The mean plasma frequency is 0.75 eV for the majority spin and 0.01 eV for the minority spin, which add in squares. In these sums the two spins have 0.07 and 0.00 states per eV and atom. With one relaxation time, the current's spin polarisation is 100%, in favour of the majority spin.", "In this method it has few carriers, whose number rests on a slight overlap of the bands, so these figures are only rough.", "The remaining notes are on the crystal's structure and ground state.", "Spin–orbit coupling takes the ground state's density of states at the Fermi level from 0.07 to 0.15 per eV per atom."]}, "run_times": {"this_property": ["r²SCAN single point with band energies, 5 runs (12 atoms, 756 k-points, spin-polarised): from 53 s (bands at 268 k-points) to 93 s (bands at 678 k-points) on 16 vCPUs (Intel Xeon), summing to 6.1 min.", "BoltzTraP2, band interpolation and Boltzmann transport, 3 runs (12 atoms, 4 bands): from 3 s (108 irreducible k-points) to 4 s (678 irreducible k-points) on 4 vCPUs (Intel Xeon), summing to 10 s.", "Together these used 99 vCPU-minutes."]}}